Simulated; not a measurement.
{"formula": "Co2Fe3V(PO4)6", "space_group": "P1", "property": "refractive index and optical absorption", "method": {"name": "r²SCAN+U by independent particles, moved to HSE06's gap, without excitons, local fields, phonons or spin–orbit coupling", "program": "dft", "known_error": "We have no test on magnets, and in our tests on 54 other crystals with direct gaps over 1.2 eV, it missed the refractive index measured below the gap by 3% on average."}, "notes": ["In a magnet one shift for all transitions is crude, and those within an ion's own shell, which colour many such crystals, are missing.", "The onsets share the error of HSE06's gap. In our tests on 44 magnetic insulators of 3d metals, HSE06 missed the measured gap, mostly an edge of absorption, by 0.7 eV on average, and was usually too wide.", "Coordinates of k are in the reciprocal axes of the conventional cell.", "The remaining notes are on the crystal's structure and ground state.", "In our tests on oxides, the gap in r²SCAN with a U missed measured ones by 0.5 eV on average, and was about as often too wide as too narrow.", "r²SCAN+U can choose the wrong magnetic order, or give one to a crystal that really has none.", "With a U, an order of the d orbitals can distort a crystal far more than it really does."], "caution": "The crystal's structure or ground state is in some doubt; see the notes after the results.", "structure": {"cell": {"a": 8.4, "b": 8.422, "c": 8.424, "alpha": 60.92, "beta": 60.97, "gamma": 60.97}, "sites": [["Co", "1a", 0, 0, 0], ["Co", "1a", 0.4994, 0.498, 0.498], ["Fe", "1a", 0.1409, 0.1416, 0.1409], ["Fe", "1a", 0.6425, 0.6435, 0.6426], ["Fe", "1a", 0.8548, 0.854, 0.8539], ["V", "1a", 0.3534, 0.3527, 0.3513], ["P", "1a", 0.0447, 0.7446, 0.4532], ["P", "1a", 0.2453, 0.5434, 0.9519], ["P", "1a", 0.4541, 0.0453, 0.744], ["P", "1a", 0.543, 0.9525, 0.2454], ["P", "1a", 0.7447, 0.4542, 0.0442], ["P", "1a", 0.9531, 0.2451, 0.5432], ["O", "1a", 0.0013, 0.1715, 0.3899], ["O", "1a", 0.0138, 0.7998, 0.6152], ["O", "1a", 0.0576, 0.9061, 0.2575], ["O", "1a", 0.0899, 0.7393, 0.9503], ["O", "1a", 0.1227, 0.3189, 0.4837], ["O", "1a", 0.1718, 0.3902, 0.9988], ["O", "1a", 0.247, 0.5819, 0.428], ["O", "1a", 0.257, 0.0599, 0.9038], ["O", "1a", 0.3178, 0.4832, 0.1225], ["O", "1a", 0.3906, 0.0002, 0.1701], ["O", "1a", 0.4085, 0.5544, 0.7596], ["O", "1a", 0.4309, 0.2464, 0.5797], ["O", "1a", 0.4826, 0.1227, 0.3181], ["O", "1a", 0.4986, 0.8915, 0.6711], ["O", "1a", 0.5522, 0.76, 0.4087], ["O", "1a", 0.5804, 0.4286, 0.2453], ["O", "1a", 0.6153, 0.015, 0.8006], ["O", "1a", 0.6721, 0.4984, 0.8901], ["O", "1a", 0.7404, 0.9498, 0.0914], ["O", "1a", 0.7593, 0.4073, 0.5542], ["O", "1a", 0.7991, 0.6158, 0.0157], ["O", "1a", 0.8913, 0.6712, 0.4966], ["O", "1a", 0.9052, 0.2583, 0.0586], ["O", "1a", 0.9517, 0.0897, 0.7394]], "relaxed_in": "r²SCAN+U (U = 2.3 eV on Co, 2.5 eV on Fe and 1 eV on V)", "starting_structure": "a calculated one from the Materials Project"}, "values": {"refractive_index_at_long_wavelengths": 1.95, "electronic_permittivity": 3.82, "refractive_index_at_589_nm": 2.16, "refractive_index_at_589_nm_by_polarisation": {"at 33° from c": 2.09, "at 55° from b": 2.18, "at 52° from a": 2.2}, "birefringence_at_long_wavelengths": 0.013, "birefringence_at_589_nm": 0.106, "abbe_number": null, "onset_of_direct_absorption_at_1_per_μm_eV": 2.28, "onset_above_band_gap_eV": 0.17, "onset_of_direct_absorption_at_10_per_μm_eV": 2.6, "direct_absorption_at_589_nm_per_μm": 0, "efficiency_of_an_ideal_solar_cell_0.5_μm_thick_by_direct_absorption_percent": 15.8}, "ground_state": {"method": "r²SCAN+U", "program": "dft", "energy_above_hull_meV_per_atom": 28, "magnetic_order": "ferrimagnetic", "kind_of_order_is_decided_in_this_method": false}, "notes_on_the_results": {"notes": ["Every transition is moved up by 0.75 eV, which makes the least direct gap 2.12 eV, as in HSE06. That is also its band gap, to within 0.02 eV.", "The transition across r²SCAN+U's least direct gap, at a point near k = (0.21, 0.49, 0.44), is forbidden or nearly so: its Kane energy 2|p|²/m is under 0.01 eV. No transition at that point up to 3.0 eV higher has a mean Kane energy of 1 eV.", "Some polarisation reaches 1 per μm at 2.26 eV, and at 2.52 eV all of them do, a spread of 0.25 eV. The first polarisation lies at 51° from b and the last at 35° from b, 86° apart.", "Up to 9 eV, the mean ε₂, smoothed by 0.1 eV, has peaks of 2.4 at 3.1 eV, 2.8 at 4.1 eV and 2.2 at 5.1 eV.", "The mean index rises by 0.3297 from 656 to 486 nm, for an Abbe number of 3.5, which doesn't count, since the crystal absorbs at or near those wavelengths.", "Sunlight (AM1.5G) offers 12.4 mA/cm² above the band gap of 2.11 eV, of which a film 500 nm thick on a mirror, with no reflection at its front, absorbs 9.6. With only the radiative loss of a perfect absorber with that gap, a film's efficiency would be 15.8%.", "The remaining notes are on the crystal's structure and ground state.", "The crystal's structure is within 0.1 Å of space group R3.", "The crystal's relaxation began in space group R3 with 36 atoms in the primitive cell, and didn't keep that symmetry.", "The magnetic order is undecided, since the lowest states are too close to rank with confidence."]}, "run_times": {"this_property": ["HSE06 single point with band energies (36 atoms, 3×3×3 k-mesh, bands at 9 k-points, spin-polarised): 4.1 min on 32 vCPUs (AMD EPYC).", "r²SCAN+U single point with independent-particle optics (36 atoms, 144 k-points, 36-point k-mesh for the optics, 263 bands, k·p interpolation between the k-points, spin-polarised): 4.6 min on 16 vCPUs (AMD EPYC).", "r²SCAN+U single point with independent-particle optics (36 atoms, 144 k-points, 1 k-point for the optics, 75 empty bands, spin-polarised): 11 min on 16 vCPUs (AMD EPYC).", "Together these used 6.4 vCPU-hours."]}}